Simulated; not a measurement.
{"formula": "Sr8IrAg2", "space_group": "C2/m", "property": "electric field gradients and quadrupole couplings", "method": {"name": "r²SCAN+rVV10", "program": "dft", "known_error": "In our tests on 74 crystals, none a known magnet or with a U, 83 quadrupole couplings lay typically 10% from the measured ones, but small ones can be far off, and in four salts with nearly degenerate d orbitals Fe's Mössbauer splittings were mostly 1.6 to 3 times too large."}, "notes": ["Spin–orbit coupling is left out, which can move the gradients at and beside Ir. In our tests it moved some heavy elements' by next to nothing, and Bi's in Bi₂Se₃ by over half.", "The gradients are those of the magnetic state, whose order, uneven filling of the orbitals or slight distortion can give a site a gradient or an asymmetry that the structure's symmetry forbids."], "caution": "Some of these results are doubtful; see the notes after them.", "structure": {"cell": {"a": 14.589, "b": 7.989, "c": 8.174, "beta": 90.75}, "sites": [["Sr", "4i", 0.1945, 0, 0.1073], ["Sr", "4i", 0.296, 0, 0.6044], ["Sr", "8j", 0.0419, 0.2465, 0.757], ["Ir", "2a", 0, 0, 0], ["Ag", "4i", 0.094, 0, 0.4531]], "relaxed_in": "r²SCAN+rVV10", "starting_structure": "a calculated one from the Alexandria database"}, "values": {"sites": null}, "ground_state": {"method": "r²SCAN+rVV10", "program": "dft", "energy_above_hull_meV_per_atom": 72, "magnetic_order": "ferromagnetic", "kind_of_order_is_decided_in_this_method": false}, "notes_on_the_results": {"notes": ["The gradients are for atoms at rest. Vzz is the tensor's principal value of largest size, in 10²¹ V/m², and η its asymmetry. C_Q is the size of eQVzz/h, for ¹⁹¹Ir, which has spin 3/2 and Q = +816 mb (Stone, IAEA, INDC(NDS)-0833, 2021). A site's number counts its element's sites in the structure's order. None is given as a value, since a gradient at Ir didn't settle.", "The gradient at Ir didn't settle, since its Vzz of about −3.16 changes by 0.81 on a coarser mesh of k-points.", "Vzz at other sites: Sr1 −2.62 (with η = 0.91, so of unsure sign), Sr2 +2.41 (with η = 0.86, so of unsure sign), Sr3 +2.97 (with η = 0.90, so of unsure sign), Ag +4.77.", "At another element's site that isn't called unsure, a coarser mesh of k-points may change the gradient by up to a quarter, or by 0.04 × 10²¹ V/m² where it is small.", "The remaining notes are on the crystal's structure and ground state.", "The magnetic order is undecided, since no order with opposed spins was tried. DFT often gives a metal weak moments that the real one lacks, so this one's may not be real."]}, "run_times": {"this_property": ["r²SCAN+rVV10 single point with electric field gradients (11 atoms, 448 k-points, spin-polarised, 800 eV cutoff): 17 min on 16 vCPUs (AMD EPYC).", "r²SCAN+rVV10 single point with electric field gradients (11 atoms, 200 k-points, spin-polarised, 800 eV cutoff): 20 min on 32 vCPUs (AMD EPYC).", "Together these used 15 vCPU-hours."]}}